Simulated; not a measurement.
{"formula": "LaPd3Au2", "space_group": "P6/mmm", "property": "orbital make-up of the electronic states", "method": {"name": "r²SCAN, with Löwdin's projections of the states", "program": "our DFT code", "known_error": "In our tests on 61 crystals, our DFT code and VASP agreed within 0.05 eV on a centre and 1 point on a share nine times in ten, but another choice of orbitals often changes a share by 10 to 60% of itself, and typically moves a centre by 0.1 eV, or by 0.3 for an early metal's d and 0.7 for a metal's p."}, "notes": ["Our DFT code projects the states on free atoms' orbitals, made orthogonal by Löwdin's method, and our own script averages over energy, so counts and shares are approximate.", "A shell's centre is the mean energy of the middle 80% of its filled states, over all its element's atoms, and its marks are the means around their 10% and 90% points. Its count includes its share of the bonds, so a formally empty shell has one too.", "Energies are from the Fermi level, and states are counted down to −12 eV, or −17 for La 5d. A shell may have gaps between its marks, so its centre is a mean and needn't be a level. Weight in a distant band can pull a mark far out, and the centre too.", "Densities of states are of both spins, and are converged to about 5%, except beside narrow peaks and in dips. Those at the Fermi level are averaged over about 0.1 eV, so beside a steep edge they take in its tail.", "The rest of the states lies in shells that aren't named, such as most elements' outer s, or in no orbital, as between the atoms. Most metals' empty p shells aren't projected on, so their neighbours' counts and shares take in part of that weight.", "The d shell of La is wide enough to take in part of the neighbours' states, so its weight in the filled states and at the Fermi level can be too high.", "The f shell of La is empty in the free atom, so its count is mixed in from other states, and its weight in the filled states and at the Fermi level depends much on the projection.", "These states are calculated without spin–orbit coupling, which would split Au 5d."], "structure": {"cell": {"a": 5.497, "c": 4.465}, "sites": [["La", "1a", 0, 0, 0], ["Pd", "3g", 0.5, 0, 0.5], ["Au", "2c", "1/3", "2/3", 0]], "relaxed_in": "r²SCAN", "starting_structure": "a calculated one from the Alexandria database"}, "values": {"filled_shells": {"La 5d": {"electrons_per_atom": 1.9, "centre_eV": -3.26, "lower_mark_eV": -6.0, "upper_mark_eV": -0.9}, "La 4f": {"electrons_per_atom": 0.2, "centre_eV": -2.5, "lower_mark_eV": -5.3, "upper_mark_eV": -0.6}, "Pd 4d": {"electrons_per_atom": 9.4, "centre_eV": -2.53, "lower_mark_eV": -4.9, "upper_mark_eV": -1.0}, "Au 5d": {"electrons_per_atom": 9.6, "centre_eV": -4.73, "lower_mark_eV": -5.9, "upper_mark_eV": -2.4}}, "states_at_the_fermi_level_per_eV_per_atom": 0.38, "mean_states_per_eV_per_atom_in_ranges_from_the_fermi_level": {"−1.5 to 0 eV": 0.85, "−0.3 to 0 eV": 0.37, "0 to 0.3 eV": 0.37, "0 to 1.5 eV": 0.53}, "shares_at_the_fermi_level_percent": {"Pd 4d": 42, "La 5d": 17, "Au 5d": 6, "La 4f": 2, "the rest": 33}, "states_at_the_fermi_level_per_eV_per_atom_of_its_element": {"La 5d": 0.39, "La 4f": 0.036, "Pd 4d": 0.32, "Au 5d": 0.065}}, "ground_state": {"method": "r²SCAN", "program": "our DFT code", "energy_above_hull_meV_per_atom": 14, "magnetic_order": "none"}, "notes_on_the_results": {"notes": ["Within 1.5 eV of the Fermi level the density of states, per eV and atom and averaged over about 0.1 eV, is highest (1.73) at the lower end of that range. Within 1.5 eV of the Fermi level it is lowest (0.33) at +0.60 eV."]}, "run_times": {"this_property": ["Our DFT code, r²SCAN single point with density of states (6 atoms, 8×8×8 k-mesh, 2,940-point k-mesh for the density of states): 22 s on 4 vCPUs (AMD EPYC)."]}}